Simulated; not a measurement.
{"formula": "Y2RuSn2", "space_group": "C2/m", "property": "electric field gradients and quadrupole couplings", "method": {"name": "r²SCAN", "program": "dft", "known_error": "In our tests on 74 crystals, 83 quadrupole couplings of various elements lay typically 10% from the measured ones, and within 25% four times in five, though small ones can be far off."}, "notes": ["The gradients are for atoms at rest. Vzz is the tensor's principal value of largest size. A coupling is the size of eQVzz/h, for the isotope's tabulated quadrupole moment Q (Stone, IAEA, INDC(NDS)-0833, 2021). A site's number counts its element's sites in the structure's order.", "Spin–orbit coupling is left out, which can move the gradients at and beside Sn. In our tests it moved some heavy elements' by next to nothing, and Bi's in Bi₂Se₃ by over half."], "caution": "Some of these results are doubtful; see the notes after them.", "structure": {"cell": {"a": 11.004, "b": 4.435, "c": 10.976, "beta": 115.44}, "sites": [["Y", "4i", -0.0008, 0, 0.3308], ["Y", "4i", 0.1861, 0, 0.1267], ["Ru", "4i", 0.2806, 0, 0.6695], ["Sn", "4i", 0.3426, 0, 0.4477], ["Sn", "4i", 0.4716, 0, 0.1174]], "relaxed_in": "r²SCAN", "starting_structure": "a guess, made by putting other elements into another crystal's structure, and relaxing or resizing it with learned potentials"}, "values": {"sites": {"Y1": {"Vzz_1e21_V_per_m2": -6.72, "asymmetry": 0.31}, "Y2": {"Vzz_1e21_V_per_m2": -1.57, "asymmetry": 0.95}, "Ru": {"Vzz_1e21_V_per_m2": 5.94, "asymmetry": 0.04, "Vzz_axis": "towards a neighbouring Sn", "isotope": "101Ru", "quadrupole_coupling_size_MHz": 66.0, "highest_NQR_line_MHz": 19.8}, "Sn1": {"Vzz_1e21_V_per_m2": 17.7, "asymmetry": 0.71}, "Sn2": {"Vzz_1e21_V_per_m2": 15.2, "asymmetry": 0.34}}}, "ground_state": {"method": "r²SCAN", "program": "dft", "energy_above_hull_meV_per_atom": 15, "magnetic_order": "none"}, "notes_on_the_results": {"notes": ["By Löwdin's projections, Ru's d orbitals hold 7.60 electrons, and dxy + dx²−y² − (dxz + dyz)/2 − dz² is −0.04, with z along the axis of Vzz. These counts move charge from anions to cations, so they compare only between sites with like neighbours, and to about 0.03 electron. A positive imbalance makes Vzz more positive, but uneven p orbitals, which aren't counted, often outweigh it.", "At Y1, Y2, Sn1 and Sn2, a coarser mesh of k-points may change the gradient by up to a quarter, or by 0.04 × 10²¹ V/m² where it is small.", "Where the asymmetry is near 1, Vzz's sign and axis say little.", "The remaining notes are on the crystal's structure and ground state.", "The crystal's relaxation moved far from the starting structure.", "Learned potentials relaxed some other structures of this formula and put them higher, and DFT didn't calculate them, so one may still be lower."]}, "run_times": {"this_property": ["r²SCAN single point with electric field gradients, 2 runs (10 atoms): 29 s (960 k-points) and 43 s (1,800 k-points) on 16 vCPUs (AMD EPYC).", "r²SCAN single point (10 atoms, 450 k-points): 24 s on 16 vCPUs (AMD EPYC).", "Together these used 26 vCPU-minutes."]}}